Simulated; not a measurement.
{"material": "amorphous B₀.₈Ba₀.₂O₁.₄ on monolayer WSe₂", "family": "amorphous insulators on monolayer channels", "design": {"channel": "WSe2", "host": "B", "guest": "Ba", "share": 0.2, "nitrogen": 0}, "what": "one periodic stack of amorphous B₀.₈Ba₀.₂O₁.₄ and monolayer WSe₂, with two interfaces", "formula": "Ba12W12B48H8O88Se24", "method": "A stack is periodic, with one perfect trigonal prismatic sheet of 12 formula units between the two faces of a film of the insulator. The film was melted and quenched alone by the learned potential PET-MAD, with every mass set to 25 u, and four hydrogens on each face, which extra anions balance (two H₂O in an oxide). Restraints kept it within 21 Å, the anions apart, and each hydrogen on an anion near its face. That potential, with D3's dispersion, laid the sheet on the film and set the stack's height. Then r²SCAN+rVV10 relaxed its atoms for up to about eight steps at Γ, and r²SCAN at one other k-point lined up the sheet and the film's middle by the potentials at their atoms. The insulator's edges are medians over 6 cells of the glass alone, which PET-MAD quenched and r²SCAN relaxed. They are from PBE0 with 1/ε∞ of exact exchange, in one snapshot of PET-MAD's zero-point and 300 K vibrations. The sheet is cut from the 2H crystal, as r²SCAN+rVV10 relaxes that. Its edges are the free sheet's in HSE06, each moved as spin–orbit coupling moves r²SCAN's. The code is our DFT code, but for the crystal, the spin–orbit shifts and the glass's ε∞, which are VASP's.", "check_against_measurements": {"summary": "This method failed its check, against 20 barriers for holes by photoemission on MoS₂ and WS₂ of one or more layers. A change of insulator was 1.31 eV off (root mean square), where 0.5 was allowed and predicting no change gives 1.28. The values were 1.0 eV off, and the worst, one each of TiO₂ and ZnO, 2.5 eV. Three changes of channel on silica were 0.95 eV off, against 0.57. Six conduction edges by internal photoemission were from 0.4 eV too low to 1.4 eV too high. These figures are from before hydrogen was tethered to the anions in the melt. The channel's gap, which the barrier for electrons subtracts, is unchecked, as are the density, the permittivity and the bonds.", "properties": {}}, "caveats": ["The barriers rest on the dipoles of the film's faces, which the potential and the assumed amount of hydrogen set, and the standard errors leave that out. The potential feels no long-range field, and nothing keeps a film unpolarised. So a stack's barriers are for the film's middle, between faces whose own can differ by 2 eV. An insulator that is grown on a sheet may meet it quite differently, and its screening of the sheet's gap isn't included.", "A stack has a gap if r²SCAN gives it over 0.3 eV at its one k-point. The others are averaged in, and the mean is unsound if they are the majority.", "By our own rule, a cell is partly crystallised if its cations' strongest Bragg peak is over half a perfect crystal's. Glassy ones have 0.15 to 0.4 of it, and some lie between.", "The hybrid's gaps of these glasses can miss those of real films by about 2 eV either way. Silica's is 9.9 eV against a measured 8.9 (Afanas'ev and Stesmans, 2000).", "The quick quench leaves defects in some films, such as molecules of water, or silicon with under four anions."], "this_stack": {"electron_barrier_ev": 2.464, "hole_barrier_ev": 4.16, "r2scan_gap_at_one_k_point_ev": 2.293}, "mean_of_all_stacks": {"electron_barrier_ev": 2.662, "hole_barrier_ev": 3.962, "percent_with_a_gap": 100.0}, "partly_crystallised": false, "strongest_bragg_peak_of_the_cations": 0.111, "closest_pair_across_without_hydrogen": {"atoms": "Se–O", "angstrom": 3.16}, "hydrogens_on_no_anion": 0, "oxygens_with_two_or_more_hydrogens": 0, "quench_ps": 15.3, "structure_from_learned_potential": {"lattice_angstrom": [[11.424, 0.0, 0.0], [-5.712, 9.894, 0.0], [0.0, 0.0, 28.02]], "sites_fractional": [["W", 0.1646, 0.6684, 0.0549], ["Se", 0.8313, 0.3368, 0.9966], ["Se", 0.8312, 0.335, 0.1145], ["W", 0.3306, 0.0012, 0.0553], ["Se", 0.9972, 0.6682, 0.9958], ["Se", 0.9983, 0.6684, 0.1144], ["W", 0.165, 0.168, 0.0557], ["Se", 0.831, 0.8341, 0.9959], ["Se", 0.8306, 0.8348, 0.1148], ["W", 0.3314, 0.5014, 0.0552], ["Se", 0.9993, 0.1681, 0.9963], ["Se", 0.9974, 0.1682, 0.1146], ["W", 0.497, 0.8341, 0.0549], ["Se", 0.1648, 0.5012, 0.9956], ["Se", 0.1649, 0.5018, 0.114], ["W", 0.4978, 0.3352, 0.0555], ["Se", 0.1643, 0.0015, 0.9959], ["Se", 0.1644, 0.0009, 0.1153], ["W", 0.6642, 0.6674, 0.0554], ["Se", 0.3311, 0.3344, 0.996], ["Se", 0.3314, 0.3354, 0.115], ["W", 0.8318, 0.0013, 0.0551], ["Se", 0.4979, 0.6676, 0.9958], ["Se", 0.4975, 0.6686, 0.1146], ["W", 0.6641, 0.1686, 0.055], ["Se", 0.3311, 0.8349, 0.9955], ["Se", 0.3312, 0.8346, 0.1143], ["W", 0.8302, 0.5026, 0.0556], ["Se", 0.4973, 0.1682, 0.9958], ["Se", 0.4979, 0.1678, 0.1146], ["W", 0.9975, 0.8348, 0.0554], ["Se", 0.6639, 0.5012, 0.9959], ["Se", 0.664, 0.5016, 0.1149], ["W", 0.9986, 0.335, 0.0552], ["Se", 0.6645, 0.0013, 0.996], ["Se", 0.664, 0.0013, 0.1134], ["Ba", 0.5244, 0.5661, 0.6174], ["O", 0.9617, 0.9073, 0.7846], ["B", 0.706, 0.7549, 0.2719], ["O", 0.9421, 0.2081, 0.3286], ["B", 0.3254, 0.7626, 0.7145], ["B", 0.9939, 0.036, 0.7966], ["B", 0.1097, 0.5405, 0.4474], ["O", 0.054, 0.3985, 0.2799], ["O", 0.8508, 0.1884, 0.906], ["B", 0.7812, 0.6202, 0.699], ["O", 0.1317, 0.8573, 0.4878], ["B", 0.2212, 0.4276, 0.5337], ["O", 0.6422, 0.5901, 0.71], ["O", 0.1266, 0.5719, 0.2213], ["Ba", 0.5806, 0.4857, 0.8048], ["Ba", 0.4544, 0.7787, 0.8275], ["B", 0.2161, 0.8838, 0.8268], ["O", 0.3467, 0.9015, 0.4541], ["Ba", 0.3976, 0.9737, 0.3527], ["O", 0.8711, 0.4085, 0.5846], ["O", 0.2265, 0.6959, 0.3466], ["O", 0.7804, 0.6429, 0.3744], ["Ba", 0.7737, 0.4066, 0.3883], ["O", 0.9201, 0.3658, 0.8203], ["O", 0.4001, 0.7896, 0.5168], ["O", 0.3133, 0.9441, 0.6353], ["B", 0.0353, 0.2747, 0.2945], ["O", 0.2539, 0.105, 0.7492], ["O", 0.8108, 0.7509, 0.2973], ["O", 0.5776, 0.9117, 0.2196], ["O", 0.5824, 0.6526, 0.2699], ["O", 0.507, 0.0203, 0.5884], ["B", 0.2957, 0.6581, 0.5135], ["O", 0.6518, 0.1303, 0.3742], ["O", 0.1475, 0.7977, 0.7913], ["O", 0.7612, 0.0099, 0.5989], ["O", 0.808, 0.5106, 0.7048], ["B", 0.6978, 0.5553, 0.4735], ["B", 0.6245, 0.1412, 0.8124], ["O", 0.4623, 0.8507, 0.71], ["Ba", 0.0462, 0.9649, 0.2713], ["O", 0.9802, 0.0239, 0.3483], ["B", 0.1667, 0.6263, 0.3851], ["Ba", 0.4036, 0.6152, 0.3349], ["O", 0.699, 0.267, 0.788], ["B", 0.2507, 0.8574, 0.2492], ["O", 0.6586, 0.1508, 0.8612], ["O", 0.2019, 0.9465, 0.409], ["B", 0.8199, 0.3804, 0.8003], ["B", 0.7847, 0.2784, 0.5875], ["O", 0.2583, 0.8408, 0.8669], ["O", 0.8188, 0.8405, 0.8747], ["O", 0.4715, 0.2507, 0.379], ["O", 0.7698, 0.2065, 0.6309], ["O", 0.8081, 0.0864, 0.2188], ["O", 0.1118, 0.4135, 0.8657], ["O", 0.1487, 0.7249, 0.6024], ["Ba", 0.9625, 0.9053, 0.4301], ["O", 0.9935, 0.4157, 0.463], ["O", 0.5573, 0.6847, 0.7668], ["B", 0.71, 0.956, 0.23], ["B", 0.8234, 0.9551, 0.8603], ["O", 0.8088, 0.2201, 0.4351], ["Ba", 0.9797, 0.6478, 0.5358], ["O", 0.2557, 0.3067, 0.7243], ["O", 0.8048, 0.5423, 0.3034], ["O", 0.1263, 0.5867, 0.8184], ["O", 0.3678, 0.1187, 0.5775], ["O", 0.6636, 0.0087, 0.6758], ["B", 0.2344, 0.8022, 0.6353], ["B", 0.5839, 0.0829, 0.5479], ["O", 0.2641, 0.4805, 0.2417], ["B", 0.213, 0.8913, 0.45], ["O", 0.0787, 0.1498, 0.7717], ["O", 0.5806, 0.6668, 0.87], ["O", 0.9315, 0.0535, 0.8355], ["O", 0.2997, 0.4831, 0.6682], ["O", 0.3645, 0.3695, 0.3379], ["O", 0.2738, 0.968, 0.2724], ["Ba", 0.391, 0.1824, 0.4732], ["O", 0.1625, 0.252, 0.6466], ["B", 0.2441, 0.3541, 0.6803], ["B", 0.1361, 0.6687, 0.7772], ["O", 0.205, 0.5427, 0.4113], ["O", 0.4667, 0.2863, 0.6398], ["B", 0.4195, 0.9007, 0.4924], ["B", 0.2053, 0.2951, 0.601], ["O", 0.1113, 0.2249, 0.2736], ["B", 0.1243, 0.2376, 0.4747], ["O", 0.1496, 0.3551, 0.5741], ["B", 0.8016, 0.5369, 0.2538], ["B", 0.9387, 0.8414, 0.7424], ["B", 0.772, 0.8909, 0.598], ["O", 0.6224, 0.7823, 0.6882], ["O", 0.8271, 0.6985, 0.6559], ["O", 0.7174, 0.9785, 0.869], ["O", 0.4943, 0.8552, 0.2992], ["O", 0.6818, 0.7777, 0.579], ["O", 0.1095, 0.7647, 0.2377], ["O", 0.7508, 0.6116, 0.8826], ["B", 0.0532, 0.459, 0.8335], ["B", 0.9125, 0.0885, 0.3538], ["O", 0.4341, 0.2343, 0.8016], ["B", 0.7088, 0.7082, 0.8775], ["B", 0.145, 0.4834, 0.247], ["O", 0.7629, 0.8819, 0.249], ["B", 0.3851, 0.2323, 0.6035], ["O", 0.2548, 0.0186, 0.8275], ["O", 0.6161, 0.4327, 0.4642], ["O", 0.872, 0.7009, 0.7433], ["O", 0.3456, 0.8258, 0.2338], ["B", 0.4729, 0.864, 0.2535], ["O", 0.8919, 0.9142, 0.6213], ["B", 0.3933, 0.0251, 0.5994], ["O", 0.5371, 0.032, 0.7898], ["B", 0.8918, 0.8373, 0.6577], ["O", 0.0293, 0.6004, 0.7416], ["O", 0.0609, 0.6139, 0.4148], ["B", 0.1937, 0.1834, 0.746], ["O", 0.6927, 0.5155, 0.2282], ["O", 0.9573, 0.9046, 0.6997], ["O", 0.9108, 0.5479, 0.2295], ["Ba", 0.5258, 0.1651, 0.7102], ["B", 0.417, 0.3096, 0.358], ["O", 0.5273, 0.0281, 0.5045], ["O", 0.2723, 0.7042, 0.7564], ["B", 0.7936, 0.6458, 0.3282], ["O", 0.8081, 0.0471, 0.3865], ["B", 0.7333, 0.0712, 0.634], ["B", 0.7495, 0.1265, 0.3972], ["O", 0.3146, 0.2915, 0.5813], ["O", 0.2432, 0.7379, 0.6761], ["B", 0.8953, 0.5712, 0.7466], ["O", 0.7001, 0.2023, 0.5493], ["O", 0.3114, 0.5642, 0.5401], ["O", 0.1786, 0.6205, 0.4902], ["B", 0.6046, 0.6861, 0.7241], ["O", 0.1642, 0.15, 0.4672], ["B", 0.5823, 0.8777, 0.6908], ["O", 0.9921, 0.2029, 0.4642], ["O", 0.213, 0.3694, 0.4916], ["O", 0.7892, 0.672, 0.4848], ["B", 0.0475, 0.6288, 0.2305], ["Ba", 0.0469, 0.485, 0.6548], ["B", 0.9361, 0.2813, 0.4548], ["B", 0.7416, 0.1081, 0.8781], ["O", 0.8308, 0.5032, 0.7909], ["B", 0.319, 0.1219, 0.7947], ["H", 0.6303, 0.537, 0.2454], ["H", 0.7696, 0.1368, 0.2052], ["H", 0.3258, 0.5429, 0.2183], ["H", 0.1894, 0.2966, 0.2574], ["H", 0.8476, 0.6531, 0.8807], ["H", 0.8601, 0.2763, 0.91], ["H", 0.3005, 0.9158, 0.8888], ["H", 0.0539, 0.3191, 0.8729]]}, "structure_after_r2scan": {"lattice_angstrom": [[11.424, 0.0, 0.0], [-5.712, 9.894, 0.0], [0.0, 0.0, 28.02]], "sites_fractional": [["W", 0.1698, 0.6332, 0.059], ["Se", 0.8363, 0.3011, 0.0006], ["Se", 0.8361, 0.3003, 0.1189], ["W", 0.3364, 0.9658, 0.0595], ["Se", 0.0027, 0.6335, 0.9995], ["Se", 0.0036, 0.6339, 0.1185], ["W", 0.1698, 0.1331, 0.0597], ["Se", 0.8357, 0.799, 0.9998], ["Se", 0.8361, 0.7995, 0.1191], ["W", 0.3364, 0.4666, 0.0594], ["Se", 0.0041, 0.1331, 0.9999], ["Se", 0.0026, 0.1326, 0.1193], ["W", 0.5027, 0.7992, 0.0589], ["Se", 0.1694, 0.4658, 0.9996], ["Se", 0.1697, 0.4669, 0.1189], ["W", 0.5033, 0.2997, 0.0595], ["Se", 0.1699, 0.9669, 0.9999], ["Se", 0.1698, 0.966, 0.1192], ["W", 0.6691, 0.6324, 0.0595], ["Se", 0.3363, 0.2996, 1.0], ["Se", 0.3368, 0.3003, 0.1192], ["W", 0.8367, 0.9664, 0.0591], ["Se", 0.5029, 0.6324, 0.9995], ["Se", 0.5029, 0.6334, 0.1192], ["W", 0.6691, 0.1325, 0.0593], ["Se", 0.3363, 0.7998, 0.9994], ["Se", 0.3365, 0.7989, 0.1189], ["W", 0.8358, 0.4675, 0.0594], ["Se", 0.5027, 0.1328, 0.9998], ["Se", 0.5029, 0.1325, 0.1192], ["W", 0.003, 0.8001, 0.0593], ["Se", 0.6688, 0.4662, 0.9996], ["Se", 0.6697, 0.4663, 0.1191], ["W", 0.0033, 0.2995, 0.0595], ["Se", 0.67, 0.9664, 0.9994], ["Se", 0.6693, 0.9651, 0.1182], ["Ba", 0.5829, 0.5724, 0.6126], ["O", 0.0045, 0.9162, 0.7825], ["B", 0.6576, 0.7714, 0.2762], ["O", 0.8934, 0.2141, 0.3373], ["B", 0.3588, 0.7583, 0.7028], ["B", 0.0465, 0.047, 0.7958], ["B", 0.0746, 0.547, 0.4483], ["O", 0.0029, 0.4053, 0.2886], ["O", 0.8855, 0.1957, 0.9028], ["B", 0.8234, 0.6348, 0.6947], ["O", 0.0941, 0.8653, 0.4936], ["B", 0.2169, 0.4397, 0.5219], ["O", 0.6828, 0.5961, 0.7061], ["O", 0.0777, 0.5783, 0.2293], ["Ba", 0.6235, 0.4949, 0.8038], ["Ba", 0.4958, 0.7876, 0.8224], ["B", 0.2599, 0.8933, 0.8196], ["O", 0.3157, 0.9368, 0.4599], ["Ba", 0.35, 0.9796, 0.3583], ["O", 0.8628, 0.4163, 0.5865], ["O", 0.1588, 0.6827, 0.3444], ["O", 0.7288, 0.6467, 0.3776], ["Ba", 0.7228, 0.4086, 0.3847], ["O", 0.9687, 0.3734, 0.8076], ["O", 0.3778, 0.8095, 0.5132], ["O", 0.2816, 0.9102, 0.6265], ["B", 0.9873, 0.2831, 0.3035], ["O", 0.298, 0.1087, 0.7402], ["O", 0.7596, 0.7646, 0.3028], ["O", 0.5336, 0.933, 0.2247], ["O", 0.5342, 0.6689, 0.2727], ["O", 0.5, 0.0412, 0.5939], ["B", 0.2738, 0.6788, 0.5038], ["O", 0.6034, 0.1361, 0.3919], ["O", 0.1928, 0.8086, 0.7836], ["O", 0.7977, 0.0294, 0.5945], ["O", 0.8532, 0.5264, 0.6975], ["B", 0.6578, 0.5359, 0.4776], ["B", 0.6715, 0.1459, 0.8019], ["O", 0.4929, 0.8533, 0.6952], ["Ba", 0.9971, 0.975, 0.2768], ["O", 0.933, 0.0295, 0.3566], ["B", 0.1054, 0.6119, 0.3831], ["Ba", 0.3628, 0.6292, 0.3401], ["O", 0.7474, 0.2696, 0.7762], ["B", 0.202, 0.8667, 0.2538], ["O", 0.7056, 0.1616, 0.8508], ["O", 0.1412, 0.9208, 0.4107], ["B", 0.8645, 0.3849, 0.79], ["B", 0.7831, 0.2849, 0.5879], ["O", 0.295, 0.8476, 0.8607], ["O", 0.868, 0.8566, 0.8766], ["O", 0.4135, 0.2475, 0.3814], ["O", 0.7837, 0.212, 0.6294], ["O", 0.7644, 0.1075, 0.2266], ["O", 0.1528, 0.4201, 0.8572], ["O", 0.1491, 0.6851, 0.5957], ["Ba", 0.9048, 0.8871, 0.4344], ["O", 0.9903, 0.4312, 0.4776], ["O", 0.5809, 0.6767, 0.7616], ["B", 0.6655, 0.9761, 0.2359], ["B", 0.8755, 0.9693, 0.8587], ["O", 0.8002, 0.2613, 0.4364], ["Ba", 0.9615, 0.6513, 0.539], ["O", 0.2924, 0.306, 0.7156], ["O", 0.7502, 0.5537, 0.3042], ["O", 0.1724, 0.597, 0.8103], ["O", 0.3347, 0.1078, 0.5822], ["O", 0.7072, 0.0151, 0.6734], ["B", 0.2369, 0.7715, 0.6265], ["B", 0.5689, 0.099, 0.5517], ["O", 0.2197, 0.4964, 0.2543], ["B", 0.1685, 0.894, 0.4543], ["O", 0.1342, 0.1598, 0.7711], ["O", 0.6314, 0.6857, 0.8638], ["O", 0.9899, 0.0668, 0.8358], ["O", 0.375, 0.5011, 0.6647], ["O", 0.3241, 0.3816, 0.3395], ["O", 0.2237, 0.974, 0.2792], ["Ba", 0.3404, 0.187, 0.478], ["O", 0.1888, 0.2908, 0.641], ["B", 0.293, 0.3728, 0.6748], ["B", 0.1803, 0.679, 0.7693], ["O", 0.1587, 0.5404, 0.4096], ["O", 0.4896, 0.2948, 0.6316], ["B", 0.3934, 0.9265, 0.4944], ["B", 0.2321, 0.3283, 0.595], ["O", 0.0664, 0.2357, 0.2835], ["B", 0.0805, 0.2234, 0.477], ["O", 0.1753, 0.3872, 0.5682], ["B", 0.7535, 0.555, 0.2544], ["B", 0.9793, 0.8528, 0.7397], ["B", 0.8113, 0.9116, 0.5952], ["O", 0.6631, 0.7887, 0.6859], ["O", 0.867, 0.7174, 0.652], ["O", 0.7674, 0.9925, 0.8607], ["O", 0.444, 0.8663, 0.3032], ["O", 0.7248, 0.7976, 0.5755], ["O", 0.0624, 0.7751, 0.241], ["O", 0.7945, 0.6251, 0.8825], ["B", 0.0985, 0.4674, 0.824], ["B", 0.8677, 0.0962, 0.3631], ["O", 0.4849, 0.2399, 0.7896], ["B", 0.7568, 0.7243, 0.8759], ["B", 0.0972, 0.4943, 0.2572], ["O", 0.7167, 0.8999, 0.2545], ["B", 0.3917, 0.2398, 0.6003], ["O", 0.304, 0.0297, 0.8197], ["O", 0.5707, 0.4184, 0.4647], ["O", 0.9112, 0.7121, 0.7392], ["O", 0.2993, 0.8399, 0.2369], ["B", 0.4257, 0.8787, 0.2572], ["O", 0.9285, 0.9369, 0.6207], ["B", 0.3695, 0.0165, 0.6004], ["O", 0.5825, 0.0352, 0.7802], ["B", 0.9301, 0.8564, 0.6556], ["O", 0.0706, 0.6112, 0.7347], ["O", 0.9993, 0.591, 0.4152], ["B", 0.2378, 0.1878, 0.7397], ["O", 0.6503, 0.5434, 0.2275], ["O", 0.9966, 0.9198, 0.6978], ["O", 0.8632, 0.5611, 0.2321], ["Ba", 0.5652, 0.1728, 0.7014], ["B", 0.3668, 0.3136, 0.3601], ["O", 0.5017, 0.0497, 0.5094], ["O", 0.3137, 0.7141, 0.7468], ["B", 0.7409, 0.6549, 0.331], ["O", 0.7659, 0.0582, 0.3971], ["B", 0.7641, 0.0815, 0.6311], ["B", 0.7153, 0.1441, 0.4079], ["O", 0.3361, 0.3131, 0.5761], ["O", 0.2747, 0.7185, 0.6641], ["B", 0.937, 0.5799, 0.7402], ["O", 0.6934, 0.2092, 0.5513], ["O", 0.2961, 0.5769, 0.5184], ["O", 0.1603, 0.6577, 0.4816], ["B", 0.6368, 0.6859, 0.72], ["O", 0.1, 0.121, 0.4708], ["B", 0.62, 0.8815, 0.6853], ["O", 0.9523, 0.2071, 0.4735], ["O", 0.1934, 0.3552, 0.485], ["O", 0.7505, 0.6475, 0.4925], ["B", 0.0002, 0.6385, 0.2351], ["Ba", 0.0546, 0.4684, 0.6491], ["B", 0.9154, 0.3003, 0.4624], ["B", 0.786, 0.1194, 0.8708], ["O", 0.8693, 0.5067, 0.7833], ["B", 0.3668, 0.1283, 0.7853], ["H", 0.5864, 0.5617, 0.2453], ["H", 0.7277, 0.1593, 0.2127], ["H", 0.2813, 0.5596, 0.231], ["H", 0.1461, 0.3089, 0.2685], ["H", 0.8906, 0.6642, 0.8864], ["H", 0.8894, 0.2799, 0.9104], ["H", 0.3358, 0.9214, 0.8831], ["H", 0.0923, 0.3259, 0.8643]]}, "definitions": "The barrier for holes is the channel's valence edge less the insulator's, and that for electrons is the insulator's conduction edge less the channel's. By our own rule, the glass's valence edge passes over one filled level for every 20 anions, which in oxides usually puts it 0.2 to 0.7 eV under the highest, and with nitrogen can put it further. Its conduction edge passes over up to as many empty levels that are spread over fewer than ten atoms.", "run_times": ["r²SCAN and HSE06 on the channel in our DFT code, 2 runs (3 to 12 atoms): 24 to 45 s each on 16 vCPUs (AMD EPYC, Intel Xeon).", "melt, quench and vibrations of the glass with PET-MAD, 6 runs (120 atoms): 1,248 to 2,331 s each on 4 vCPUs (AMD EPYC, Intel Xeon).", "r²SCAN relaxation of the glass in our DFT code, 6 runs (120 atoms): 449 to 1,392 s each on 16 vCPUs (AMD EPYC, Intel Xeon).", "levels of the glass in our DFT code, once with HSE06 and twice with dielectric-dependent PBE0, 6 runs (120 atoms): 232 to 1,377 s each on 16 vCPUs (AMD EPYC, Intel Xeon).", "melt and quench of the film with PET-MAD, 16 runs (156 atoms): 1,257 to 3,129 s each on 4 vCPUs (AMD EPYC, Intel Xeon).", "relaxation of the sheet on the film with PET-MAD and D3, 16 runs (192 atoms): 306 to 1,503 s each on 4 vCPUs (AMD EPYC, Intel Xeon).", "r²SCAN+rVV10 relaxation of the stack in our DFT code, 16 runs (192 atoms): 70 to 248 s each on 16 vCPUs (AMD EPYC, Intel Xeon)."]}